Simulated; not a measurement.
{"formula": "NiO2", "space_group": "P6_3mc", "property": "surface energy and band edges", "of": {"face": "(0 0 0 1)", "terminations": ["O, with Ni at 0.94 Å beneath it as cut", "O, with Ni at 0.94 Å beneath it as cut"]}, "method": {"name": "r²SCAN+U+rVV10 (U = 2.4 eV on Ni) on a slab, with HSE06 for the band edges that are marked so", "program": "dft", "known_error": "In our tests on ten faces, ionisation energies were on average 0.4 eV off in HSE06 and 0.8 in r²SCAN, and up to 1.1 and 1.7 too low (MgO), and seven faces' affinities 0.3 and 0.4 eV off on average, and up to 0.9 and 1.2; the surface energy is untested. No slab in those tests had a U."}, "notes": ["Layers, chains or molecules can stay where the learned potential left them, with forces under the limit, so the outer atoms' moves are unsure.", "The cut breaks no bond between nearest neighbours.", "The slab's two sides end in the same planes, but their atoms may lie differently, so its energy and stress are their means, and any pair of numbers has one for each.", "With a U, the d or f electrons at a face may have several states, and no other was sought.", "The slab is bare and stoichiometric. A learned potential (PET-OMat) chose its cut and starting positions, from which r²SCAN+U+rVV10 relaxed it, with its middle held. A reconstruction may have been missed.", "The remaining notes are on the crystal's structure and ground state.", "In a compound of low-spin Fe, Co or Ni without moments, the gap in r²SCAN+U+rVV10 can be too wide as well as too narrow."], "caution": "Some of these results are doubtful; see the notes after them.", "structure": {"cell": {"a": 2.77, "c": 8.703}, "sites": [["Ni", "2b", "1/3", "2/3", 0], ["O", "2a", 0, 0, 0.1085], ["O", "2b", "1/3", "2/3", 0.3916]], "relaxed_in": "r²SCAN+U+rVV10 (U = 2.4 eV on Ni)", "starting_structure": "a calculated one from the Alexandria database", "slab": {"atoms": 18, "thickness_A": 26.1, "surface_cell": {"a": 2.77, "b": 2.77, "gamma": 120.0}}}, "values": {"mean_surface_energy_J_per_m2": 0.2, "cleavage_energy_meV_per_A2": 25.4, "ionisation_energy_eV": [8.78, 8.72], "electron_affinity_eV": [7.26, 7.2], "ionisation_energy_hse06_eV": [9.45, 9.4], "electron_affinity_hse06_eV": [6.94, 6.88], "mean_tensile_surface_stress_averaged_over_directions_N_per_m": 0.2, "outer_atoms_move_out_from_slab_middle_A": [{"O": 0.0}, {"O": 0.0}]}, "ground_state": {"method": "r²SCAN+U+rVV10", "program": "dft", "energy_above_hull_meV_per_atom": 155, "magnetic_order": "none"}, "notes_on_the_results": {"notes": ["The band edges in HSE06 rest on its gap for the crystal, of 2.52 eV. If this gap lies between the filled and the empty d levels of Ni, HSE06 may overstate it, since in pyrite it sets such levels over 1 eV farther apart than GW does (Zhang and Jiang, 2021, Front. Chem. 9, 747972)."]}, "run_times": {"this_property": ["The learned potential PET-OMat, first guess at the structure, which DFT may not use (6 atoms): 8 s on 4 vCPUs (AMD EPYC).", "The learned potential PET-OMat, screening and relaxations of candidate slabs (at most 128 atoms, 12 faces): 3.4 min on 16 vCPUs (Intel Xeon).", "r²SCAN+U+rVV10 single point, 5 runs: from 5 s (6 atoms, 192 k-points) to 12 s (18 atoms, 64 k-points, cell with vacuum) on 4 vCPUs (AMD EPYC), summing to 43 s.", "r²SCAN+U+rVV10 relaxation in a fixed cell, 2 runs (36 k-points, cell with vacuum, 2 steps): 9 s (12 atoms) and 14 s (18 atoms) on 4 vCPUs (AMD EPYC).", "r²SCAN+U+rVV10 single point with band energies (18 atoms, 64 k-points, bands at 26 k-points, cell with vacuum): 9 s on 16 vCPUs (AMD EPYC).", "r²SCAN+U+rVV10 single point with band energies (6 atoms, 192 k-points, bands at 1 k-point): 5 s on 4 vCPUs (AMD EPYC).", "HSE06 single point with band energies (6 atoms, 192 k-points, bands at 4 k-points): 11 s on 16 vCPUs (AMD EPYC).", "HSE06 single point (12 atoms, 25 k-points, cell with vacuum): 13 s on 16 vCPUs (AMD EPYC).", "Together these used 69 vCPU-minutes."]}}